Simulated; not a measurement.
{"formula": "Cu2GaBS4", "space_group": "I-4", "property": "point defect", "of": {"defect": "S on Ga's site"}, "method": {"name": "HSE06 supercell at one k-point, with the atoms held where r²SCAN left them after a search in PBEsol, and corrected for its size, with a higher spin's energy counted from its closed shell's by a second code", "program": "VASP 6.6.1, with our DFT code for the band gap and the permittivities, our DFT code for the energy of a higher spin against its closed shell, and pydefect 0.10.1 for the correction", "known_error": "This sort of defect wasn't checked systematically, but donors' levels deeper than 0.1 eV were 0.3 eV from measured ones on average, and anion vacancies' 0.5 eV. None of those checks against measurement had a state whose energy was counted from its closed shell's by a second code, as one is here."}, "notes": ["Charges from +3 to −3 were calculated, in a supercell of 48 atoms whose images lie 9.5 Å apart. There, at one mean-value k-point, away from Γ, VASP relaxed 28 defect structures with PBEsol, and then, with r²SCAN, the best at each charge that the defect held. A relaxation stops, often at its first step in the second functional, once it is predicted to gain under 4 meV more in the first or 8 meV in the second, and that gain is counted. One that runs out of steps may have up to 50 meV left. The size correction (after Kumagai and Oba) uses a static permittivity of 9.4 to 9.7 by axis.", "VASP then ran HSE06 on six of the defect's structures and on the perfect cell, with the atoms held. Those are the states that were stable in r²SCAN or might become so, and the hybrid hasn't tested any other charge. The valence-band top is the perfect cell's highest level, moved by r²SCAN's step from its k-point to the true top, and the gap of 3.1 eV is HSE06's by our DFT code.", "The remaining notes are on the crystal's structure and ground state.", "r²SCAN puts Cu's and Ag's filled d levels too high, so such a compound's gap is typically 0.6 to 1.1 eV too narrow, and can close."], "caution": "Some of these results are doubtful; see the notes after them.", "structure": {"cell": {"a": 5.138, "c": 9.851}, "sites": [["Cu", "2a", 0, 0, 0], ["Cu", "2c", 0, 0.5, 0.25], ["Ga", "2b", 0, 0, 0.5], ["B", "2d", 0, 0.5, 0.75], ["S", "8g", 0.2185, 0.2778, 0.8627]], "relaxed_in": "r²SCAN", "starting_structure": "a calculated one from the Open Quantum Materials Database"}, "values": {"host_band_gap_eV": 3.08, "stable_charges": [1, 0, -1, -2, -3], "transition_levels": [{"charges": "+1/0", "above_valence_band_eV": 0.48, "below_conduction_band_eV": 2.6}, {"charges": "0/-1", "above_valence_band_eV": 0.86, "below_conduction_band_eV": 2.22}, {"charges": "-1/-2", "above_valence_band_eV": 1.85, "below_conduction_band_eV": 1.23}, {"charges": "-2/-3", "above_valence_band_eV": 2.12, "below_conduction_band_eV": 0.95}]}, "ground_state": {"method": "r²SCAN", "program": "our DFT code", "energy_above_hull_meV_per_atom": 9, "magnetic_order": "none"}, "notes_on_the_results": {"notes": ["As the Fermi level rises through the gap, the defect's charge goes from +1 to 0, then −1, then −2, then −3. (+1/0) lies 0.48 eV above the valence-band top and 2.60 eV below the conduction-band bottom. (0/−1) lies 0.86 eV above the valence-band top and 2.22 eV below the conduction-band bottom. (−1/−2) lies 1.85 eV above the valence-band top and 1.23 eV below the conduction-band bottom. (−2/−3) lies 2.12 eV above the valence-band top and 0.95 eV below the conduction-band bottom.", "Counting from the valence-band top, the study from r²SCAN's energies, in the same gap, has (+1/0) at 0.66 eV; (0/−1) at 1.14 eV; (−1/−2) at 1.73 eV; (−2/−3) at 2.26 eV. Not all of that study's levels are settled.", "At a charge of +1, with two unpaired electrons and 46% of the atoms' spin on two S and one Cu, it has 2 S at 2.07 to 2.13 Å, where Ga had 4 S at 2.29 Å (of which 2 S are now 2.82 to 2.87 Å away), and lies 0.5 Å off the site. At a charge of 0, with one unpaired electron and 35% of the atoms' spin on one S, it has 2 S at 2.13 to 2.20 Å, where Ga had 4 S at 2.29 Å (of which 2 S are now 2.64 to 2.99 Å away), and lies 0.6 Å off the site. At a charge of −1, it has 2 S at 2.16 to 2.19 Å, where Ga had 4 S at 2.29 Å (of which 2 S are now 2.69 to 3.08 Å away), and lies 0.8 Å off the site. At a charge of −2, with one unpaired electron and 67% of the atoms' spin on two S and one Cu, it has 1 S at 2.05 Å and 2 Cu at 2.32 to 2.36 Å, where Ga had 4 S at 2.29 Å (of which 3 S are now 2.67 to 3.21 Å away), and lies 1.3 Å off the site, and one S atom has moved 0.9 Å away from the defect's site. At a charge of −3, it has 1 S at 2.04 Å and 2 Cu at 2.30 to 2.33 Å, where Ga had 4 S at 2.29 Å (of which 3 S are now 2.82 to 3.33 Å away), and lies 1.6 Å off the site, and one S atom has moved 1.1 Å away from the defect's site.", "Where a closed shell's last filled and first empty orbitals lay close in energy and were at least partly localised, our DFT code relaxed it in r²SCAN both without spin and as a triplet. For the charge of +1, where they lay 0.24 eV apart, the triplet was then relaxed in VASP too, and there it lies 0.02 eV higher than the closed shell. So the spin at +1 is unsure in r²SCAN. Our DFT code then ran HSE06 on both spins, each held at its own structure in r²SCAN. The higher spin's energy is VASP's for the closed shell plus our DFT code's difference, and its atoms' spins are our DFT code's, by Hirshfeld's partition. In HSE06 the triplet at +1 is 0.23 eV lower than the closed shell, and takes its place. No state with opposed spins and no net moment was sought.", "Each charge's spin was chosen at a k-point that splits degenerate levels, and in PBEsol unless another came close there or a triplet was run as above, so a higher one may be the true one. Only the nearest neighbours are listed, so longer bonds may be left out.", "HSE06 often makes so wide a gap too narrow, by a few tenths of an eV or, in the widest, by over 2 eV, so levels may lie further from one edge or both than is given, and one just inside the true gap may be missed."]}, "run_times": {"this_property": ["Our DFT code, r²SCAN single point (8 atoms, 75 k-points): 9 s on 4 vCPUs (AMD EPYC).", "Our DFT code, HSE06 single point with band energies (8 atoms, 75 k-points, bands at 5 k-points): 46 s on 16 vCPUs (AMD EPYC).", "Our DFT code, r²SCAN single point with band energies (8 atoms, 128 k-points, bands at 4 k-points): 9 s on 4 vCPUs (AMD EPYC).", "Our DFT code, r²SCAN DFPT Γ-point phonons, permittivity and Born charges with their ground state (8 atoms, 128 k-points, further k-points of its own for the field's response): 21 s on 16 vCPUs (AMD EPYC).", "pydefect, finite-size charge corrections, 45 runs: 2 to 4 s each on 4 vCPUs (AMD EPYC), summing to 1.9 min.", "Our DFT code, r²SCAN relaxation of a supercell's atoms, to compare its spins, 2 runs (48 atoms, 1 k-point): 36 s (1 step) and 2.9 min (spin-polarised, 3 steps) on 4 vCPUs (Intel Xeon).", "Our DFT code, HSE06 single point of a supercell, to compare its spins, 2 runs (48 atoms, 1 k-point): 2.1 min and 3.3 min (spin-polarised) on 4 vCPUs (Intel Xeon).", "Its runs, timed or not, include those on the perfect crystal, and the semilocal search for the defect's structures."]}}